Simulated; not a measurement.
{"title": "Infrared bands before and after a step. H* + H* → H₂(g), at the two atoms of one dimer (Si–H and Si–H) on Si₀.₂₅Ge₀.₇₅(001)-2×1", "sort": "recombinative desorption", "process": "epitaxy on Si₀.₂₅Ge₀.₇₅ from the vapour, or its doping, pretreatment or contamination", "equation": "H* + H* → H₂(g)", "surface": "Si₀.₂₅Ge₀.₇₅(001)-2×1: rows of dimers, eight to a cell. It is clean but for the reacting site. The site is the two atoms of one dimer (Si and Si), which each bear H. In the equation, * marks a group on the surface.", "series": [{"series": "recombinative desorption, as the crystal changes (reaction: H* + H* → H₂(g); face: (001)-2×1; cover of the other sites: none; site: the two atoms of one dimer)", "what_changes": "the crystal", "here": "Si₀.₂₅Ge₀.₇₅, at the two atoms of one dimer (Si–H and Si–H)"}, {"series": "recombinative desorption, as the reaction changes (crystal: Si₀.₂₅Ge₀.₇₅; face: (001)-2×1; cover of the other sites: none; site: the two atoms of one dimer)", "what_changes": "the reaction", "here": "H* + H* → H₂(g), at the two atoms of one dimer (Si–H and Si–H)"}, {"series": "recombinative desorption, as the cover of the other sites changes (reaction: H* + H* → H₂(g); crystal: Si₀.₂₅Ge₀.₇₅; face: (001)-2×1; at the two atoms of one dimer (Si–H and Si–H))", "what_changes": "the cover of the other sites", "here": "none"}, {"series": "recombinative desorption, as the site changes (reaction: H* + H* → H₂(g); crystal: Si₀.₂₅Ge₀.₇₅; face: (001)-2×1; cover of the other sites: none)", "what_changes": "the site", "here": "at the two atoms of one dimer (Si–H and Si–H)"}, {"series": "recombinative desorption, as the strain changes (reaction: H* + H* → H₂(g); crystal: Si₀.₂₅Ge₀.₇₅; face: (001)-2×1; cover of the other sites: none; at the two atoms of one dimer (Si–H and Si–H))", "what_changes": "the strain", "here": "none"}], "method": {"structures": "The slab has 7 atomic layers, and was built at the weighted mean of the r²SCAN+rVV10 lattice constants of Si and Ge. Its atoms are in one fixed random arrangement, apart from the site's, and other arrangements would give other values. Its lowest two layers are held, as is the underside's ending of H. The top's reconstruction and cover were chosen, and weren't tested against others. A learned potential (or in a few steps a rule) proposed the step's product, and r²SCAN+rVV10 in our DFT code relaxed it and the surface before the step. Lower forms may exist. The periodic cell is 15.84 by 15.84 Å at 90°, with about 10 Å of vacuum along z. For this record each method relaxed all but the 64 held atoms again, in that same cell, by our quasi-Newton optimiser on VASP's forces, to 0.015 eV/Å unless a doubt says otherwise.", "dft": "Plane-wave PAW DFT in VASP 6.6.1, with a cutoff of 520 eV, the single k-point (0.25, 0.25), Gaussian smearing of 0.02 eV, a dipole correction, and no spin unless a note says so. The slab's Ge has no semicore shells, but for some or all of the atoms that move. A value is r²SCAN+rVV10's unless it names another method.", "vibrations": "Each method's force constants are from central differences of its forces, at ±0.03 Å, or ±0.015 Å for an H on C, N, O, F or another H. Only the atoms whose positions are listed move: the added and the reacting groups, some other groups whose bond to H the step stretches, shortens or turns, and some of the atoms that hold them. The others are held in place, and atoms that a translation of the slab relates share their constants.", "bands": "A band gathers nearby modes with one assignment, and gives their summed intensity and their mean wavenumber, weighted by the intensities of r²SCAN+rVV10's modes. Another method's modes, and those with every moving H replaced by D, are matched by overlap, and left out where that is poor. Modes under 300 cm⁻¹ aren't given, nor the slab's own, nor most that are dark because like groups move out of phase. A band's coupling is the kinetic energy that the held neighbours would have as free masses, as a share of its own. It's stated from 4%, where the band is less sure, and the band is left out from 8%, or from 30% for a ligand's own motion. Some that are given still lie among the slab's own phonons, and would mix with them.", "assignments": "Our code makes the assignments, by each bond's share of the potential energy and the bends' kinetic energies. Shares are rough for bends, and for bonds in a ring or a bridge, so a name with a share under half is unsure too. “On” lists a group's bonded neighbours, and a dash says nothing of a bond's order. A force constant is the Cartesian one between the bond's two atoms, along the bond, and not a valence one.", "intensities": "An intensity is the usual double-harmonic one, per mole of cells, for only the named directions of the field. The normal one is from the slope of the whole cell's dipole, so it includes the slab's screening, and is that for a field in the vacuum. That slope is found from the forces in fields of ±0.1 V/Å. The in-plane one sums both directions, from PBEsol's Born charges by perturbation theory, with no dipole correction. These are rough on so few k-points, and what their sum misses zero by is taken off the slab's own heavy atoms. ", "anharmonicity": "“With anharmonicity” is an estimate for stretches of H, which takes each bond as a Morse oscillator whose exponent is from DFT's forces at ±0.06 Å, with one exponent for all of a carbon's H. It's rough for hydrogen-bonded groups."}, "known_errors": ["Against 31 measured bands of groups on semiconductors, r²SCAN+rVV10's wavenumbers (with anharmonicity for stretches of H, and otherwise harmonic) are a median 0.6% off, or 12 cm⁻¹, with 12 too high. 30 are within 6%, and the worst is 7% off. Of 23 differences of 20 cm⁻¹ or more between like bands, 23 have the right sign, and their median error is 30%. That passed our marks, which were a median of 2.5%, nine in ten within 6%, four signs in five, and differences to 50%.", "Intensities weren't checked on surfaces. In 21 measured bands of 8 small gases, r²SCAN+rVV10's are a median 18% off, and lie between 0.7 and 1.6 times the measured ones, which are themselves unsure by 10 to 20%.", "On 10 structures, letting one more shell of atoms move moved the bands above 1200 cm⁻¹ by a median of under 0.1% (at most 0.9%), and moved or split the lower ones by a median 0.7% (at most 7.4%). The former's intensities of over 10 km/mol changed by a median of under 1% (at most 87%).", "On 10 structures, a cutoff of 800 eV with finer grids (or on a metal a finer k-mesh and semicore shells) moved the bands above 1200 cm⁻¹ by a median 0.4% (at most 0.9%), and moved or split the lower ones by a median 0.2% (at most 2.1%). The former's intensities of over 10 km/mol changed by a median 3% (at most 25%).", "Wavenumbers are unscaled, and are for this one structure at rest, with its periodic images moving in phase. Overtones, Fermi resonances, line widths, temperature, other conformers and sites, and coupling to groups that are held are all left out."], "before_the_step": {"moving_atoms": "Si₂H₂", "modes_given": "6 of 12", "bands": [{"assignment": "Si–H stretch of SiH on two Ge and Si", "at": "Si11 Si12", "modes": 2, "harmonic_per_cm": {"r²SCAN+rVV10": 2163, "rev-vdW-DF2": 2079, "PBEsol": 2092}, "range_per_cm": [2157, 2169], "by_field_per_cm": {"normal": 2166, "in_plane": 2161}, "with_anharmonicity_per_cm": 2082, "harmonic_with_D_per_cm": 1556, "normal_intensity_km_per_mol": {"r²SCAN+rVV10": 31, "rev-vdW-DF2": 32, "PBEsol": 25}, "in_plane_intensity_km_per_mol": {"PBEsol": 27}, "bond_Å": {"r²SCAN+rVV10": 1.491, "rev-vdW-DF2": 1.506, "PBEsol": 1.507}, "force_constant_eV_per_Å2": 16.3}, {"assignment": "bend of SiH on two Ge and Si", "at": "Si11 Si12", "modes": 4, "harmonic_per_cm": {"r²SCAN+rVV10": 613, "rev-vdW-DF2": 580, "PBEsol": 578}, "range_per_cm": [591, 623], "harmonic_with_D_per_cm": 450, "normal_intensity_km_per_mol": {"r²SCAN+rVV10": 0.5, "rev-vdW-DF2": 0.5, "PBEsol": 0.4}, "in_plane_intensity_km_per_mol": {"PBEsol": 1700}}], "agreement": "rev-vdW-DF2's wavenumbers lie a mean 4.6% below r²SCAN+rVV10's. PBEsol's wavenumbers lie a mean 4.5% below r²SCAN+rVV10's.", "positions_Å": "Si11 8.66 7.97 14.01; Si12 11.06 7.95 14.03; H145 8.19 8.01 15.43; H146 11.63 7.99 15.41"}, "difference_spectrum": {"about": "r²SCAN+rVV10's harmonic spectrum of the moving groups alone, after the step less before, for a field along the normal, with Gaussian lines 20 cm⁻¹ wide at half height. These are its largest peaks above 950 cm⁻¹ that come from the bands given, each as the km/mol of one line of the same height. A band that only shifts makes a loss beside a gain, though one of the two can be too low or too weak to be listed. Gases aren't included. Nor are any groups that were held, whose intensities can change by as much or more, as an adsorbate screens or turns them.", "peaks": [{"per_cm": 2167, "loss": 27, "mostly": "Si–H stretch of SiH on two Ge and Si"}]}, "notes": ["No bands were calculated after the step, where the reacting site has only bare atoms."], "run_times": ["r²SCAN+rVV10 relaxation in VASP, after a rough warm-up in PBEsol (146 atoms): 1,303 s on 32 vCPUs (AMD EPYC).", "r²SCAN+rVV10 force constants and dipole derivatives by finite differences in VASP, after a rough warm-up in PBEsol (146 atoms): 7,096 s on 32 vCPUs (Intel Xeon).", "r²SCAN+rVV10 forces in two fields along the normal in VASP, after a rough warm-up in PBEsol (146 atoms): 994 s on 32 vCPUs (AMD EPYC).", "rev-vdW-DF2 relaxation in VASP, after a rough warm-up in PBEsol (146 atoms): 1,767 s on 16 vCPUs (Intel Xeon).", "rev-vdW-DF2 force constants and dipole derivatives by finite differences in VASP, after a rough warm-up in PBEsol (146 atoms): 7,555 s on 16 vCPUs (AMD EPYC).", "rev-vdW-DF2 forces in two fields along the normal in VASP, after a rough warm-up in PBEsol (146 atoms): 1,152 s on 16 vCPUs (AMD EPYC).", "PBEsol relaxation in VASP, after a rough warm-up in PBEsol (146 atoms): 828 s on 16 vCPUs (AMD EPYC).", "PBEsol force constants and dipole derivatives by finite differences in VASP, after a rough warm-up in PBEsol (146 atoms): 4,194 s on 16 vCPUs (AMD EPYC).", "PBEsol Born charges by perturbation theory in VASP, after a rough warm-up in PBEsol (146 atoms): 2,164 s on 16 vCPUs (AMD EPYC).", "PBEsol forces in two fields along the normal in VASP, after a rough warm-up in PBEsol (146 atoms): 1,134 s on 16 vCPUs (AMD EPYC)."]}